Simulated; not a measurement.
{"formula": "Mg2Ta2FeCoIr2", "space_group": "P-4m2", "property": "magnetic ground state among collinear orders", "method": {"name": "r²SCAN", "program": "dft", "known_error": "On metals of V to Ni other than oxides and halides in our tests, it told rightly whether a magnet has a net moment or is an antiferromagnet in 82 of 96, made strong magnets' net moments 14% too large on average, and gave moments to 13 of 22 that have no magnetic order. Its competing phases and elements may have used any of our builds. Put on one zero, their energies agreed within 0.13 meV per atom in nine of ten, but about one magnetic run in fifty ended in another state."}, "notes": ["The moments are spins alone, and a site's is that within a sphere whose radius is about 0.4 of its atom's shortest bond.", "A label such as Ir1 counts that element's sites, in the structure's order.", "The values with spin–orbit coupling rest on a further run, with no atom moved and the spins started along c. All the others leave it out.", "The polarisation is averaged over about 0.1 eV.", "Moments that are too large can reverse the polarisation's sign, as they do in iron.", "r²SCAN puts the magnetic metals Cr, Fe and Co too low in energy beside many of their compounds, so one that has been made can seem unstable, most of all where that element is among its competing phases.", "In our tests r²SCAN made most magnetic metals' net moments too large, a few by over half. A weak moment can be several times too large, and even a large one may not be real."], "caution": "Some of these results are doubtful; see the notes after them.", "structure": {"cell": {"a": 4.369, "c": 6.175}, "sites": [["Mg", "2g", 0, 0.5, 0.2521], ["Ta", "2g", 0, 0.5, 0.7529], ["Fe", "1a", 0, 0, 0], ["Co", "1c", 0.5, 0.5, 0.5], ["Ir", "1b", 0.5, 0.5, 0], ["Ir", "1d", 0, 0, 0.5]], "relaxed_in": "r²SCAN", "starting_structure": "a calculated one from the Open Quantum Materials Database"}, "values": {"magnetic_order": "ferrimagnetic", "kind_of_order_is_decided_in_this_method": false, "net_moment_μB_per_formula_unit": 0.04, "magnetisation_T": 0.004, "site_moments_μB": {"Ta": 0.11, "Fe": -1.8, "Co": 1.47, "Ir1": -0.12, "Ir2": 0.16}, "spin_polarisation_at_fermi_level_percent": 23, "with_spin_orbit": {"sizes_of_spin_moments_μB": {"Fe": 1.73, "Co": 1.48, "Ir": 0.12}, "net_spin_moment_μB_per_formula_unit": 0.13}, "without_it_on_the_same_k_points": {"sizes_of_spin_moments_μB": {"Fe": 1.72, "Co": 1.47, "Ir": 0.12}, "net_spin_moment_μB_per_formula_unit": 0.15}, "list_of_orders": [{"order": "the ground state's order (spins opposed in none of the Fe–Fe pairs at 4.36 Å, none of the Co–Co pairs at 4.36 Å, all of the Co–Fe pairs at 4.37 Å and none of the Fe–Fe pairs at 6.19 Å)", "energy_meV_per_magnetic_atom": 0}, {"order": "spins opposed in all of the Fe–Fe pairs at 4.36 Å, all of the Co–Co pairs at 4.36 Å, half of the Co–Fe pairs at 4.37 Å and none of the Fe–Fe pairs at 6.19 Å", "energy_meV_per_magnetic_atom": 3.6}, {"order": "spins opposed in all of the Fe–Fe pairs at 4.36 Å, all of the Co–Co pairs at 4.36 Å, half of the Co–Fe pairs at 4.37 Å and all of the Fe–Fe pairs at 6.19 Å", "energy_meV_per_magnetic_atom": 42}]}, "ground_state": {"method": "r²SCAN", "program": "dft", "energy_above_hull_meV_per_atom": 63}, "notes_on_the_results": {"notes": ["Another order lies about as low in the rougher runs, and the net moment is small, so the kind of order isn't decided.", "By their coarse meshes of k-points, the list's energies can be several meV off.", "Spins are opposed in all of the Co–Fe pairs at 4.37 Å and in none of the Co–Co pairs at 4.37 Å.", "This is the lowest state found from 15 collinear starts. The list's distances and energies, per Fe or Co atom, are from rougher runs with fewer k-points, on the structure relaxed from parallel spins. Some spins of a parallel start turned over by themselves, so there is no relaxed parallel state to compare with. The list leaves out further states, from +49 up."]}}